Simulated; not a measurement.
{"series": "Capture at the levels of La_Hf in monoclinic HfO₂", "what_changes": "the charge", "about": "These values are gathered from the members' own records, and the series may have further members that aren't given here. A pair of members is compared in the methods that have both. The methods disagree on it if two put it in opposite orders, each by more than any stated margin, and it's otherwise too close to tell if one is within that margin. Signs are counted likewise. A percentage is null where the mean size is within the margin. Agreement between methods doesn't show that they're right.", "quantities": [{"quantity": "the level above the valence band, in eV", "methods_and_checks": ["DFT, in supercells of 120 to 224 sites, with the screened hybrid HSE06, r²SCAN with 1/ε∞ of exact exchange (DD-r²SCAN), the middle-range hybrid HISS and plain r²SCAN. Each has its own band edges and its own curves, along the line between the two charges' minima. A small v is a vacancy. HSE06's levels passed their lab check, missing 55 measured ones, mostly in Si, Ge and GaN, by 0.13 eV on average (10% of the gap), while HISS's and r²SCAN's failed it. HSE06's differences within a host missed by 0.14 eV, nearly their own mean size, its only three in oxides were about 0.4 eV too shallow, and no gate oxide or silicon nitride was checked."], "members": [{"member": "(+2/+1)", "note": "Its own record has further notes. The search for starts, in HSE06 or r²SCAN, met a state well under its own lowest La_Hf(+2), at this charge or another, in which the host had rearranged further or another defect had formed. That state wasn't taken as a start. The search for starts, in HSE06 or r²SCAN, met a state well under its own lowest La_Hf(+1), at this charge or another, in which the host had rearranged further or another defect had formed. That state wasn't taken as a start.", "HSE06": 0.23, "DD-r²SCAN": 0.72, "HISS": 0.75}, {"member": "(+1/0)", "note": "Its own record has further notes. The search for starts, in HSE06 or r²SCAN, met a state well under its own lowest La_Hf(+1), at this charge or another, in which the host had rearranged further or another defect had formed. That state wasn't taken as a start.", "HSE06": 0.37, "DD-r²SCAN": 0.77, "HISS": 0.75}, {"member": "(0/-1)", "HSE06": 0.76, "DD-r²SCAN": 1.2, "HISS": 1.18, "r²SCAN": 0.16}], "agreement": {"margin": 0.03, "all methods": {"on_each_member's_sign": {"agree": 3, "disagree": 0}, "on_each_pair's_order": {"disagree": 0}}, "DD-r²SCAN against HSE06": {"on_each_member's_sign": {"agree": 3, "disagree": 0}, "on_each_pair's_order": {"agree": 3, "disagree": 0}, "mean_difference": 0.443, "mean_absolute_difference_as_percent_of_the_mean_size": 97.8, "mean_absolute_difference_in_changes_between_members_as_percent_of_their_mean_size": 17.0}, "HISS against HSE06": {"on_each_member's_sign": {"agree": 3, "disagree": 0}, "on_each_pair's_order": {"disagree": 0}, "mean_difference": 0.44, "mean_absolute_difference_as_percent_of_the_mean_size": 97.1, "mean_absolute_difference_in_changes_between_members_as_percent_of_their_mean_size": 26.4}}}, {"quantity": "the mean of the two charges' relaxation energies, in eV", "methods_and_checks": ["DFT, in supercells of 120 to 224 sites, with the screened hybrid HSE06, r²SCAN with 1/ε∞ of exact exchange (DD-r²SCAN), the middle-range hybrid HISS and plain r²SCAN. Each has its own band edges and its own curves, along the line between the two charges' minima. A small v is a vacancy. These missed their lab check: 20 in HSE06, mostly in GaN, were too large by 0.17 eV on average (53% of their mean), as an offset and not a factor, though changes within a host were good to 28%."], "members": [{"member": "(+2/+1)", "note": "Its own record has further notes. HSE06's, DD-r²SCAN's and HISS's rest on an extended curve.", "HSE06": 1.14, "DD-r²SCAN": 1.24}, {"member": "(+1/0)", "note": "Its own record has further notes. HSE06's, DD-r²SCAN's and HISS's rest on an extended curve.", "HSE06": 1.3, "DD-r²SCAN": 1.26, "HISS": 1.36}, {"member": "(0/-1)", "note": "HSE06's, DD-r²SCAN's and r²SCAN's rest on an extended curve.", "HSE06": 1.32}]}, {"quantity": "the classical barrier to capturing an electron, in eV, where the level is in the gap and the curves give one under 2.5", "methods_and_checks": ["DFT, in supercells of 120 to 224 sites, with the screened hybrid HSE06, r²SCAN with 1/ε∞ of exact exchange (DD-r²SCAN), the middle-range hybrid HISS and plain r²SCAN. Each has its own band edges and its own curves, along the line between the two charges' minima. A small v is a vacancy. These missed their lab check: half of 16 in HSE06 were 0.12 to 2.3 eV where the measured activation energy is under 0.09, so a high one doesn't show that the real capture is slow."], "members": [{"member": "(+2/+1)", "note": "Its own record has further notes. HSE06's is over 2.5."}, {"member": "(+1/0)", "note": "Its own record has further notes. HSE06's rests on an extended curve."}, {"member": "(0/-1)"}]}, {"quantity": "the classical barrier to capturing a hole, in eV, where the level is in the gap and the curves give one under 2.5", "methods_and_checks": ["DFT, in supercells of 120 to 224 sites, with the screened hybrid HSE06, r²SCAN with 1/ε∞ of exact exchange (DD-r²SCAN), the middle-range hybrid HISS and plain r²SCAN. Each has its own band edges and its own curves, along the line between the two charges' minima. A small v is a vacancy. These missed their lab check: half of 16 in HSE06 were 0.12 to 2.3 eV where the measured activation energy is under 0.09, so a high one doesn't show that the real capture is slow."], "members": [{"member": "(+2/+1)", "note": "Its own record has further notes. HSE06's, DD-r²SCAN's and HISS's rest on an extended curve.", "DD-r²SCAN": 0.04, "HISS": 0.08}, {"member": "(+1/0)", "note": "Its own record has further notes. HSE06's, DD-r²SCAN's and HISS's rest on an extended curve.", "DD-r²SCAN": 0.02, "HISS": 0.06}, {"member": "(0/-1)", "note": "HSE06's, DD-r²SCAN's and r²SCAN's rest on an extended curve.", "HSE06": 0.03, "DD-r²SCAN": 0.0, "HISS": 0.0}]}]}